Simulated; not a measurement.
{"formula": "Na4CrSbO6", "space_group": "C2", "property": "refractive index and optical absorption", "method": {"name": "r²SCAN+U by independent particles, moved to HSE06's gap, without excitons, local fields, phonons or spin–orbit coupling", "program": "dft", "known_error": "We have no test on magnets, and in our tests on 54 other crystals with direct gaps over 1.2 eV, it missed the refractive index measured below the gap by 3% on average."}, "notes": ["In a magnet one shift for all transitions is crude, and those within an ion's own shell, which colour many such crystals, are missing. If p, d or f levels of Sb form a band edge, spin–orbit coupling mixes them, which can brighten a weak or forbidden transition, though not one that parity forbids, and can shrink the spread between polarisations.", "The onsets share the error of HSE06's gap. In our tests on 44 magnetic insulators of 3d metals, HSE06 missed the measured gap, mostly an edge of absorption, by 0.7 eV on average, and was usually too wide.", "The remaining notes are on the crystal's structure and ground state.", "In our tests on oxides, the gap in r²SCAN with a U missed measured ones by 0.5 eV on average, and was about as often too wide as too narrow.", "r²SCAN+U can choose the wrong magnetic order, or give one to a crystal that really has none."], "values": {"refractive_index_at_long_wavelengths": 1.81, "electronic_permittivity": 3.26, "refractive_index_at_589_nm": 1.84, "refractive_index_at_589_nm_by_polarisation": {"perpendicular to the ab plane": 1.78, "along b": 1.86, "along a": 1.87}, "birefringence_at_long_wavelengths": 0.078, "birefringence_at_589_nm": 0.087, "abbe_number": 35, "onset_of_direct_absorption_at_1_per_μm_eV": 4.84, "onset_above_band_gap_eV": 0.64, "onset_of_direct_absorption_at_10_per_μm_eV": 5.66, "direct_absorption_at_589_nm_per_μm": 0, "efficiency_of_an_ideal_solar_cell_0.5_μm_thick_by_direct_absorption_percent": 0.0}, "structure": {"cell": {"a": 5.383, "b": 9.318, "c": 5.676, "beta": 108.78}, "sites": [["Na", "2a", 0, 0, 0], ["Na", "2a", 0, 0.3152, 0], ["Na", "2a", 0, 0.6655, 0], ["Na", "2b", 0, 0.1587, 0.5], ["Cr", "2b", 0, 0.8264, 0.5], ["Sb", "2b", 0, 0.4918, 0.5], ["O", "4c", 0.1991, 0.6571, 0.707], ["O", "4c", 0.2412, 0.474, 0.2938], ["O", "4c", 0.2467, 0.8455, 0.2934]], "relaxed_in": "r²SCAN+U (U = 1 eV on Cr)", "starting_structure": "a calculated one from the Open Quantum Materials Database"}, "ground_state": {"method": "r²SCAN+U", "program": "dft", "energy_above_hull_meV_per_atom": 0, "magnetic_order": "antiferromagnetic"}, "notes_on_the_results": {"notes": ["Every transition is moved up by 1.24 eV, which makes the least direct gap 4.25 eV, as in HSE06. The band gap in HSE06 is 4.20 eV, and without phonons nothing is absorbed between the two.", "The transition across r²SCAN+U's least direct gap is weak: its Kane energy 2|p|²/m is 0.05 eV, as a mean over polarisations. The first transition at that point whose mean Kane energy is 1 eV or more lies 1.27 eV higher.", "Direct absorption that is under 1 per μm, but can still matter in a thick piece, begins at the least direct gap of 4.25 eV.", "Some polarisation reaches 1 per μm at 4.73 eV, and at 4.94 eV all of them do, a spread of 0.21 eV. The first polarisation lies at 45° from b and the last at 27° from c, 85° apart.", "Up to 11 eV, the mean ε₂, smoothed by 0.1 eV, has peaks of 3.7 at 6.5 eV, 4.5 at 7.7 eV and 3.2 at 10.2 eV."]}, "run_times": {"this_property": ["HSE06 single point with band energies (24 atoms, 32 k-points, bands at 4 k-points, spin-polarised): 93 s on 16 vCPUs (AMD EPYC).", "r²SCAN+U single point with independent-particle optics (24 atoms, 144 k-points, 36-point k-mesh for the optics, 174 bands, k·p interpolation between the k-points, spin-polarised): 98 s on 16 vCPUs (AMD EPYC).", "r²SCAN+U single point with independent-particle optics (24 atoms, 144 k-points, 1 k-point for the optics, 46 empty bands, spin-polarised): 3.0 min on 16 vCPUs (Intel Xeon).", "Together these used 1.7 vCPU-hours."]}}